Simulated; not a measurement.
{"material": "amorphous SiO₂/largely crystalline HfO₂ with an oxide layer of 75% Nd and 25% In", "family": "dipole layers between amorphous silica and largely crystalline hafnia", "design": {"dopant": "In", "codopant": "Nd", "share": 75}, "added_cations_1e14_per_cm2": {"In": 1.81, "Nd": 5.44}, "method": "Learned potentials made this structure. NEP89 quenched the two films, and PET-MAD relaxed them, and then, with every mass set to 25 u, melted the middle of the stack at 5000 K, held it at 3200 K for 4.5 ps, cooled it to 1400 K in 9 ps and then to 100 K, and relaxed it. r²SCAN in our DFT code at 500 eV (PAW, Γ point, dipole correction) then relaxed it for up to 12 steps, towards 0.12 eV/Å. Atoms tagged 0 stayed where the potentials put them, and those tagged 2 moved as one body. The undoped stacks' and crystalline oxides' values were calculated beforehand in our DFT code, with the same PAW files. A threshold shift is the vacuum step of a blank, which is the same stack with a layer of HfO₂, less this stack's. The learned potential is poor for open 4f shells, so it melted La in place of Nd, and only the DFT relaxation tells the two apart. There Nd is trivalent, with its 4f electrons held in the core, so their levels are left out of the gap.", "check_against_measurements": "This method missed its check: for six elements, differences between mean shifts were 0.32 V off, where 0.25 was allowed and predicting no change gives 0.44. That supports a large change's direction, and not its size. The other quantities are unchecked. No measured shift was compared for In. No measured shift was compared for Nd.", "limits": "There is no silicon channel, gate metal or fixed charge, and the layer was put at the interface by hand. The potentials have no explicit long-range electrostatics. PET-MAD's energies favour large dipoles more than r²SCAN's do, so it probably exaggerates differences between layers. The slab's free faces can set its gap. The melt's height is fixed by an assumed volume for each oxide, which the added thickness mostly repeats.", "note": "This is one small glass. Its step scatters from glass to glass by 0.6 to 1.2 V, depending on the layer, so only the mean of many is a prediction. A state's shares are as our DFT code divides it among the atoms, and another division would give other shares.", "caution": "Some of these results are doubtful; see the notes after them.", "zero_of_the_shifts": "The blank only adds HfO₂ to HfO₂, which should shift nothing, yet its vacuum step lies 0.26 ± 0.05 V from that of the stack with no layer, for an unknown cause. So the zero of these shifts is unsure by about that much, and those from the blank were mostly more negative than the measured ones.", "threshold_shift_of_all_cells_V": {"mean": -0.506, "standard_error": 0.07, "cells": 128, "mean_from_the_stack_with_no_layer": -0.242}, "r2SCAN": {"vacuum_step_hafnia_less_silica_eV": -0.979, "slab_gap_eV": 3.746, "highest_filled_state_shares": {"Si": 0.0, "O": 0.95, "Hf": 0.05, "Nd": 0.0, "In": 0.0}, "lowest_empty_state_shares": {"Si": 0.05, "O": 0.55, "Hf": 0.04, "Nd": 0.04, "In": 0.32}, "threshold_shift_V": -0.647, "largest_force_left_eV_per_angstrom": 0.262, "dopants": {"In": {"effective_coordination_number": 4.48, "oxygen_bond_angstrom": 2.119, "share_of_its_oxygens_on_Si": 0.67, "share_of_its_oxygens_on_Hf": 0.33}, "Nd": {"effective_coordination_number": 6.16, "oxygen_bond_angstrom": 2.437, "share_of_its_oxygens_on_Si": 0.47, "share_of_its_oxygens_on_Hf": 0.57}}, "Si_O_Si_bridges": 41, "oxygens_on_one_Si": 14, "O_O_bonds": 0}, "structure_from_the_learned_potentials": {"cell_angstrom": [10.5, 10.5, 29.0], "elements": "Si Si O O Si O O Si O Si Si Si O O O O Si Si O O O O Si O O O O O Si O Si O O O O O Si O Si O Si O O O O O O O O O Si O Si Si Si Si O Si O O O O O Si Si O O O O O O Si O O O O O O Hf O O O O O Hf O O Hf O Hf O O Hf O O O Hf Hf O Hf Hf O O Hf O O O O Hf Hf O Hf Hf Hf O O O O Hf O O O O O O O Hf O Hf Hf O O Hf O O O O Hf Hf Hf O Hf O O O Nd O O O O O O Nd In Nd In O Nd O Nd Nd O O O", "tags": "10011110111001011101001010100101101010011100011111101000111000010011101011221221211222222111112112122221121222212121111222111111212221212121112211111111111111111111", "positions_angstrom": [[9.499, 5.522, 13.996], [10.06, 7.42, 6.234], [2.42, 7.739, 7.372], [3.783, 7.672, 9.514], [0.044, 9.131, 11.457], [0.76, 3.324, 9.518], [6.128, 6.243, 9.344], [6.4, 3.985, 6.78], [4.661, 10.41, 10.346], [3.722, 1.169, 11.054], [7.547, 3.783, 15.441], [7.18, 6.887, 5.927], [9.618, 8.591, 7.285], [4.799, 2.258, 10.4], [2.889, 2.609, 8.296], [2.593, 5.746, 13.142], [0.614, 3.464, 11.152], [7.324, 5.095, 9.393], [6.654, 5.325, 5.837], [1.966, 3.344, 12.127], [2.307, 5.9, 5.576], [6.117, 7.909, 5.197], [4.626, 6.332, 9.936], [0.992, 3.598, 6.77], [4.102, 4.778, 9.806], [8.722, 7.001, 5.368], [0.307, 5.066, 11.238], [6.251, 1.048, 8.344], [8.091, 9.01, 7.65], [7.032, 4.055, 10.562], [3.432, 8.661, 8.222], [2.259, 1.088, 10.421], [0.737, 9.458, 12.88], [0.709, 1.144, 8.218], [10.038, 2.478, 11.793], [4.889, 4.062, 7.35], [9.598, 6.092, 11.126], [2.571, 5.163, 8.051], [4.986, 8.916, 5.822], [10.337, 4.191, 14.216], [1.591, 0.196, 9.217], [3.355, 8.212, 12.925], [0.806, 8.001, 5.33], [0.138, 6.085, 6.994], [6.625, 2.439, 6.199], [8.688, 2.774, 15.998], [7.091, 0.804, 10.801], [10.206, 7.571, 11.236], [0.795, 9.571, 10.056], [8.676, 5.933, 9.811], [3.904, 6.696, 12.96], [2.778, 10.134, 8.215], [2.759, 4.099, 13.344], [1.266, 2.675, 8.105], [3.678, 4.028, 8.416], [6.469, 0.862, 6.719], [4.731, 6.434, 11.564], [7.706, 9.771, 10.79], [8.134, 5.301, 14.972], [7.447, 4.266, 7.979], [7.717, 10.283, 6.663], [4.834, 8.659, 7.428], [3.55, 8.438, 5.135], [5.807, 1.068, 9.868], [1.484, 5.181, 6.825], [7.299, 7.582, 7.413], [3.891, 0.867, 12.612], [7.93, 9.357, 9.23], [9.132, 9.949, 11.547], [5.354, 0.035, 5.794], [6.711, 8.822, 11.622], [2.321, 7.546, 5.757], [5.75, 7.749, 16.636], [9.822, 0.543, 18.283], [3.639, 4.412, 23.814], [6.084, 7.906, 23.862], [8.025, 0.876, 20.266], [6.404, 6.154, 22.049], [7.521, 0.906, 22.329], [2.356, 7.832, 20.137], [3.683, 6.151, 21.853], [0.498, 8.918, 16.326], [2.132, 9.591, 18.28], [8.938, 9.654, 21.852], [7.521, 4.405, 22.335], [8.892, 7.906, 23.81], [3.638, 0.907, 23.804], [2.272, 7.903, 22.331], [6.079, 0.902, 23.854], [7.836, 0.808, 16.974], [4.027, 3.804, 17.791], [2.612, 4.465, 20.208], [8.943, 9.672, 19.668], [10.403, 6.309, 17.458], [8.885, 0.908, 23.806], [10.214, 6.915, 14.45], [1.273, 7.772, 17.941], [10.186, 6.154, 23.438], [0.538, 1.617, 15.552], [2.272, 4.405, 22.336], [4.937, 9.652, 23.433], [6.403, 2.656, 22.047], [1.158, 9.655, 22.051], [5.99, 3.797, 18.499], [10.009, 4.225, 19.03], [6.083, 4.401, 23.865], [5.145, 2.442, 19.581], [8.931, 2.659, 21.853], [4.934, 6.153, 23.441], [2.269, 0.906, 22.334], [3.682, 2.662, 21.855], [9.211, 6.149, 19.247], [7.524, 7.904, 22.335], [3.203, 2.706, 19.42], [1.153, 6.154, 22.044], [2.708, 0.862, 20.217], [5.407, 5.835, 18.739], [7.847, 6.583, 17.953], [8.814, 2.78, 19.724], [8.89, 4.412, 23.811], [3.685, 9.652, 21.849], [1.152, 2.655, 22.044], [3.039, 7.975, 15.789], [4.868, 7.887, 20.096], [1.72, 2.241, 17.986], [10.229, 8.033, 19.303], [1.211, 0.526, 17.062], [7.744, 7.976, 20.171], [10.184, 9.653, 23.44], [3.662, 6.21, 19.767], [0.834, 7.902, 23.861], [0.828, 0.906, 23.863], [4.934, 2.654, 23.44], [5.952, 0.882, 16.498], [0.832, 4.402, 23.861], [7.578, 4.348, 20.092], [3.641, 7.905, 23.803], [3.544, 9.54, 19.746], [10.183, 2.655, 23.438], [6.27, 7.873, 18.648], [7.581, 2.522, 18.217], [4.514, 9.425, 16.247], [6.408, 9.653, 22.041], [8.931, 6.156, 21.853], [7.017, 2.996, 14.106], [4.334, 5.806, 16.267], [4.918, 9.584, 18.287], [8.555, 10.334, 15.416], [2.718, 6.382, 17.976], [2.56, 3.814, 14.948], [3.061, 0.382, 16.077], [4.314, 3.648, 13.154], [4.548, 1.88, 14.89], [5.003, 9.49, 12.532], [9.547, 1.596, 13.819], [1.5, 8.313, 14.414], [8.739, 5.778, 12.529], [6.332, 4.637, 12.552], [5.036, 6.304, 14.028], [8.705, 7.994, 16.112], [0.644, 3.839, 16.545], [5.258, 9.943, 14.497], [6.273, 4.114, 16.388], [7.724, 9.434, 18.003]]}, "structure_after_r2SCAN": {"cell_angstrom": [10.5, 10.5, 29.0], "elements": "Si Si O O Si O O Si O Si Si Si O O O O Si Si O O O O Si O O O O O Si O Si O O O O O Si O Si O Si O O O O O O O O O Si O Si Si Si Si O Si O O O O O Si Si O O O O O O Si O O O O O O Hf O O O O O Hf O O Hf O Hf O O Hf O O O Hf Hf O Hf Hf O O Hf O O O O Hf Hf O Hf Hf Hf O O O O Hf O O O O O O O Hf O Hf Hf O O Hf O O O O Hf Hf Hf O Hf O O O Nd O O O O O O Nd In Nd In O Nd O Nd Nd O O O", "tags": "10011110111001011101001010100101101010011100011111101000111000010011101011221221211222222111112112122221121222212121111222111111212221212121112211111111111111111111", "positions_angstrom": [[9.582, 5.412, 13.755], [10.06, 7.42, 6.234], [2.42, 7.739, 7.372], [3.782, 7.667, 9.505], [0.04, 9.114, 11.335], [0.785, 3.382, 9.47], [6.117, 6.254, 9.225], [6.4, 3.985, 6.78], [4.687, 10.383, 10.34], [3.726, 1.106, 11.07], [7.749, 3.696, 15.168], [7.18, 6.887, 5.927], [9.618, 8.591, 7.285], [4.764, 2.232, 10.407], [2.889, 2.609, 8.296], [2.722, 5.704, 13.011], [0.673, 3.491, 11.1], [7.297, 5.106, 9.36], [6.654, 5.325, 5.837], [2.07, 3.348, 12.006], [2.307, 5.9, 5.576], [6.117, 7.909, 5.197], [4.652, 6.332, 9.891], [0.992, 3.598, 6.77], [4.101, 4.786, 9.797], [8.722, 7.001, 5.368], [0.366, 5.105, 11.176], [6.251, 1.048, 8.344], [8.091, 9.01, 7.65], [6.949, 4.103, 10.532], [3.432, 8.661, 8.222], [2.258, 1.02, 10.439], [0.842, 9.406, 12.688], [0.709, 1.144, 8.218], [10.127, 2.445, 11.648], [4.889, 4.062, 7.35], [9.602, 6.066, 10.994], [2.571, 5.163, 8.051], [4.986, 8.916, 5.822], [10.432, 4.101, 13.983], [1.588, 0.188, 9.198], [3.464, 8.181, 12.91], [0.806, 8.001, 5.33], [0.138, 6.085, 6.994], [6.625, 2.439, 6.199], [8.896, 2.758, 15.797], [7.096, 0.826, 10.782], [10.1, 7.582, 11.119], [0.768, 9.518, 9.927], [8.699, 5.886, 9.681], [4.026, 6.67, 12.882], [2.778, 10.134, 8.215], [2.844, 4.062, 13.248], [1.266, 2.675, 8.105], [3.678, 4.028, 8.416], [6.469, 0.862, 6.719], [4.869, 6.44, 11.501], [7.742, 9.809, 10.777], [8.261, 5.265, 14.781], [7.447, 4.266, 7.979], [7.717, 10.283, 6.663], [4.834, 8.659, 7.428], [3.55, 8.438, 5.135], [5.796, 1.07, 9.865], [1.484, 5.181, 6.825], [7.299, 7.582, 7.413], [3.929, 0.806, 12.628], [7.938, 9.366, 9.222], [9.186, 10.023, 11.49], [5.354, 0.035, 5.794], [6.8, 8.86, 11.662], [2.321, 7.546, 5.757], [5.54, 7.374, 16.42], [9.905, 0.224, 17.961], [3.749, 4.096, 23.431], [6.194, 7.59, 23.479], [8.132, 0.589, 19.882], [6.514, 5.839, 21.667], [7.631, 0.591, 21.947], [2.444, 7.52, 19.735], [3.793, 5.835, 21.471], [0.479, 8.72, 16.055], [2.32, 9.248, 17.821], [9.048, 9.338, 21.47], [7.631, 4.09, 21.953], [9.002, 7.591, 23.428], [3.748, 0.591, 23.422], [2.382, 7.588, 21.948], [6.189, 0.586, 23.472], [7.904, 0.566, 16.717], [4.144, 3.18, 17.186], [2.748, 4.112, 19.817], [9.014, 9.36, 19.318], [10.432, 6.07, 17.018], [8.996, 0.593, 23.423], [10.268, 6.836, 14.116], [1.379, 7.428, 17.549], [10.296, 5.838, 23.056], [0.6, 1.43, 15.271], [2.382, 4.09, 21.953], [5.047, 9.336, 23.05], [6.513, 2.341, 21.664], [1.268, 9.339, 21.669], [6.085, 3.34, 18.012], [10.161, 4.016, 18.668], [6.193, 4.086, 23.482], [5.231, 2.139, 19.231], [9.041, 2.344, 21.47], [5.045, 5.837, 23.058], [2.379, 0.59, 21.951], [3.792, 2.346, 21.472], [9.243, 5.887, 18.893], [7.634, 7.588, 21.952], [3.29, 2.356, 19.027], [1.263, 5.838, 21.662], [2.774, 0.538, 19.83], [5.409, 5.343, 18.359], [7.898, 6.335, 17.563], [9.016, 2.544, 19.4], [9.0, 4.096, 23.428], [3.795, 9.336, 21.466], [1.262, 2.339, 21.661], [2.84, 7.552, 15.63], [4.944, 7.562, 19.655], [1.713, 1.976, 17.701], [10.299, 7.743, 18.906], [1.18, 0.279, 16.738], [7.839, 7.646, 19.799], [10.295, 9.338, 23.058], [3.742, 5.87, 19.403], [0.944, 7.586, 23.478], [0.938, 0.59, 23.48], [5.044, 2.339, 23.057], [6.144, 1.268, 16.319], [0.943, 4.086, 23.479], [7.764, 4.095, 19.735], [3.752, 7.589, 23.421], [3.632, 9.235, 19.363], [10.293, 2.339, 23.055], [6.342, 7.577, 18.242], [7.821, 2.293, 17.919], [4.284, 9.014, 16.048], [6.518, 9.337, 21.659], [9.042, 5.841, 21.47], [7.443, 2.95, 13.753], [4.323, 5.392, 16.012], [5.016, 9.42, 17.924], [8.584, 10.219, 15.098], [2.704, 5.889, 17.66], [2.558, 3.826, 14.847], [3.019, 0.116, 15.742], [4.4, 3.568, 13.212], [4.404, 1.785, 15.002], [5.105, 9.502, 12.592], [9.536, 1.562, 13.63], [1.49, 8.143, 14.142], [8.718, 5.668, 12.347], [6.372, 4.602, 12.56], [5.148, 6.23, 13.934], [8.852, 7.767, 15.832], [0.653, 3.642, 16.318], [5.342, 9.755, 14.594], [6.373, 3.995, 15.959], [7.755, 9.151, 17.632]]}, "notes_on_the_results": {"known_limit": "Where our DFT code holds a lanthanide's 4f shell in the core, it uses pslibrary's PAW files with an added f projector. That projector was set by agreement with VASP, so a repeat in VASP isn't wholly independent. "}, "run_times": ["melt and quench of 2 cells with the learned potential PET-MAD, 64 runs (164 atoms): 2,383 to 6,488 s each on 4 vCPUs (AMD EPYC, Intel Xeon).", "r²SCAN relaxation in our DFT code, 128 runs (164 atoms): 178 to 1,226 s each on 16 vCPUs (AMD EPYC, Intel Xeon).", "HSE06 single point in our DFT code, 4 runs (164 atoms): 500 to 1,017 s each on 16 vCPUs (AMD EPYC, Intel Xeon)."]}